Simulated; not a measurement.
{"formula": "YFe2Ge2", "space_group": "I4/mmm", "property": "Raman spectrum", "method": {"name": "harmonic modes at Γ, from force constants by displacements in r²SCAN", "program": "The DFT code, with our own scripts for the modes and their symmetries", "known_error": "In our tests on 8 metals, half of 23 measured Raman lines were met within 2.1%, but three were 13 to 15% off."}, "notes": ["Only a few kinds of bond are examined in naming a mode's motion, so it may also stretch others.", "The lines' areas aren't calculated.", "Scattering by magnons is left out.", "The k-points can move a metal's low modes far: in our tests a denser mesh raised one by half in one metal, and made a large imaginary one real in another.", "The remaining notes are on the crystal's structure and ground state.", "r²SCAN can give a metal moments that are too large, or that the real one lacks, and can choose the wrong order."], "caution": "Some of these results are doubtful; see the notes after them.", "structure": {"cell": {"a": 3.919, "c": 10.878}, "sites": [["Y", "2a", 0, 0, 0], ["Fe", "4d", 0, 0.5, 0.25], ["Ge", "4e", 0, 0, 0.3857]], "relaxed_in": "r²SCAN", "starting_structure": "a calculated one from the Materials Project"}, "values": {"lines_allowed_by_symmetry": 4, "strongest_line_cm-1": null, "strongest_line_percent_of_area": null, "strongest_line_efficiency_1e-9_per_cm_per_sr": null, "total_efficiency_1e-9_per_cm_per_sr": null, "lines": [{"frequency_cm-1": 100, "symmetry": "Eg", "kinetic_energy_and_motion": "Ge 53%, Fe 47%"}, {"frequency_cm-1": 218, "symmetry": "B1g", "kinetic_energy_and_motion": "Fe 100%; stretches Fe–Ge"}, {"frequency_cm-1": 250, "symmetry": "A1g", "kinetic_energy_and_motion": "Ge 100%; stretches Ge–Ge and Fe–Ge"}, {"frequency_cm-1": 253, "symmetry": "Eg", "kinetic_energy_and_motion": "Fe 53%, Ge 47%; stretches Fe–Ge"}], "optical_modes_by_where_symmetry_allows_them": {"Raman": "A1g + B1g + 2Eg", "infrared": "2A2u + 2Eu"}}, "ground_state": {"method": "r²SCAN", "program": "dft", "energy_above_hull_meV_per_atom": 0, "magnetic_order": "ferromagnetic"}, "notes_on_the_results": {"notes": ["In r²SCAN the crystal has no gap, so any laser would be in resonance.", "A separate calculation of its harmonic spectrum, by frozen waves, found no imaginary mode at its own wavevectors."]}, "run_times": {"this_property": ["r²SCAN finite-difference Γ-point phonons with their ground state (5 atoms, 972 k-points, spin-polarised): 2.4 min on 16 vCPUs (AMD EPYC)."]}}